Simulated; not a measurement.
{"formula": "LiSrSeBr", "space_group": "R-3m", "property": "band gap", "method": {"name": "HSE06, without phonons or spin–orbit coupling, but for the values that name the coupling", "program": "dft", "known_error": "In our tests on crystals other than halides to which it gave 4 to 6 eV, HSE06 missed 14 measured band gaps by 0.4 eV on average, nearly always too narrow, and 28 edges of absorption by as much, either way."}, "notes": ["The change that spin–orbit coupling makes to the gap is from HSE06 made self-consistent with it.", "Coordinates of k are in the reciprocal axes of the conventional cell."], "structure": {"cell": {"a": 4.388, "c": 40.044}, "sites": [["Li", "6c", 0, 0, 0.188], ["Sr", "6c", 0, 0, 0.4119], ["Se", "6c", 0, 0, 0.1241], ["Br", "6c", 0, 0, 0.2957]], "relaxed_in": "r²SCAN+rVV10", "starting_structure": "a calculated one from the Alexandria database"}, "values": {"band_gap_eV": 4.32, "gap_type": "indirect", "valence_top_at": "Γ", "conduction_bottom_at": "zone-boundary point k = (0, 0.5, 1)", "least_direct_gap_eV": 4.54, "least_direct_gap_at": "Γ", "band_gap_with_spin_orbit_eV": 4.18, "least_direct_gap_with_spin_orbit_eV": 4.4}, "ground_state": {"method": "r²SCAN+rVV10", "program": "dft", "energy_above_hull_meV_per_atom": 60, "band_gap_eV": 3.82, "magnetic_order": "none"}, "run_times": {"this_property": ["HSE06 single point with band energies (8 atoms, 25 k-points, bands at 3 k-points): 13 s on 16 vCPUs (Intel Xeon).", "r²SCAN+SOC single point with band energies (8 atoms, 49 k-points, with a search for the band edges over many further k-points): 11 s on 16 vCPUs (Intel Xeon).", "HSE06+SOC single point with band energies (8 atoms, 25 k-points, bands at 1 k-point): 60 s on 16 vCPUs (Intel Xeon).", "r²SCAN single point, 2 runs (8 atoms): 6 s (49 k-points) and 10 s (196 k-points) on 4 vCPUs (Intel Xeon).", "r²SCAN single point with band energies, 2 runs (8 atoms, 49 k-points): 7 s (bands at 13 k-points) and 11 s (bands at 41 k-points) on 4 vCPUs (Intel Xeon).", "Together these used 25 vCPU-minutes."]}}